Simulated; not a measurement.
{"series": "The residual resistivity of nitrides with Cl on sites of N, about 6 for each 100 of all the crystal's sites", "what_changes": "the host", "about": "These values are gathered from the members' own records, and the series may have further members that aren't given here. A pair of members is compared in the methods that have both. The methods disagree on it if two put it in opposite orders, each by more than any stated margin, and it's otherwise too close to tell if one is within that margin. Signs are counted likewise. A percentage is null where the mean size is within the margin. Agreement between methods doesn't show that they're right.", "quantities": [{"quantity": "the residual resistivity, in µΩ·cm", "methods_and_checks": ["The Kubo–Greenwood formula on plane-wave DFT in VASP, with our own extrapolation from an added scattering rate η to none, in three random supercells of about 200 sites, with their atoms at rest after relaxations by a learned potential and then PBEsol. The cells' scatter leaves a value unsure by several per cent or more, in all the methods alike, so close members' order is unsure. We didn't calculate whether a crystal would hold so much disorder. We compared about 680 of our results with about 3 defects for each 100 sites, in PBEsol, with the dilute limit by another method and program, which they needn't match exactly. In hosts with ample carriers, about 530 defects with no spin gave a median of 0.99 times that limit, with four fifths between 0.78 and 1.22 times, and all between 0.3 and 2.5. Another 70 weak scatterers, whose limit is under 5 µΩ·cm, gave 0.8 to 2.3 times, and 34 that were run with spin 0.2 to 1.9. In semimetals and other hosts with few carriers, 46 gave 0.1 to 3.3 times. That leaves out the cases that we call unresolved and ten whose guests lay in another place, and no larger amount was compared. The functionals share these errors, so their spread is no bound on them. This method narrowly passed its lab check on crystals. r²SCAN (or PBEsol, for three with moments) was off by a factor of 1.32 on average, where our limit for passing is 1.35, against the measured residual resistivities of 21 crystals with 2 to 26% of vacancies or solutes. It gave 0.6 to 1.3 times the measured value, but 3.5 times for one nitride whose perfect crystal is unstable. It put in the right order all ten pairs that differ only in amount, and whose measured values differ by over 20%. None had interstitials or exchanged atoms, and none was of NiAl, TiN, Ru, Mo, Rh or Ir."], "members": [{"member": "HfN (rock salt), with 5.8 for each 100 of all its sites, which is 12% of its N sites", "r²SCAN": 35.1, "PBEsol": 32.8, "LDA": 32.9}, {"member": "Mo2N (fcc metal with ordered N in half of its octahedral holes), with 6.2 for each 100 of all its sites, which is 19% of its N sites", "note": "Even with no defects, the shaken crystal's atoms ended 0.11 Å (rms) from the sites that another functional gave, so the host is unstable, or its structure depends on the functional. Its own distortion is in these values and in the perfect crystal's. Even the perfect crystal changed its shape by 3% as it relaxed, from the one that another functional gave, and so may no longer have the named structure. A cell changed its shape by 3%, which a film's surroundings might not allow. A relaxation stopped early, with forces of up to 0.19 eV/Å and pressures of up to 0.2 GPa.", "r²SCAN": 121.0, "PBEsol": 115.0, "LDA": 114.0}, {"member": "Ta2N (anti-CdI2 type), with 6.1 for each 100 of all its sites, which is 18% of its N sites", "note": "In the relaxation up to 7 of a cell's atoms on sites moved by over 0.6 Å, so many of its defects may have changed their form, and the name says only how they began. A relaxation stopped early, with forces of up to 0.10 eV/Å and pressures of up to 0.2 GPa.", "r²SCAN": 106.0, "PBEsol": 104.0, "LDA": 103.0}, {"member": "TaN (WC type), with 5.9 for each 100 of all its sites, which is 12% of its N sites", "note": "This method couldn't resolve the resistivity, so none is given. The perfect crystal should give zero, but on average over the functionals it gives over half as much as these cells, as the fit can take low transitions between a crystal's own bands for scattering."}, {"member": "TaN (rock salt), with 5.8 for each 100 of all its sites, which is 12% of its N sites", "note": "Even with no defects, the shaken crystal's atoms ended 0.14 Å (rms) from the sites that another functional gave, so the host is unstable, or its structure depends on the functional. Its own distortion is in these values and in the perfect crystal's. In a test in PBEsol, a small cell of this perfect crystal distorted by itself, so part of the value may come from the host's own distortion. In the relaxation up to 20% of a cell's atoms on sites moved by over 0.6 Å, so the lattice has partly rebuilt itself, and the name says only how it began. A cell changed its shape by 11%, which a film's surroundings might not allow.", "r²SCAN": 211.0, "PBEsol": 190.0, "LDA": 189.0}, {"member": "TiN (rock salt), with 5.8 for each 100 of all its sites, which is 12% of its N sites", "r²SCAN": 56.8, "PBEsol": 55.0, "LDA": 55.1}, {"member": "W2N (fcc metal with ordered N in half of its octahedral holes), with 6.2 for each 100 of all its sites, which is 19% of its N sites", "note": "In our other runs this crystal has imaginary harmonic phonons in PBEsol, though those hadn't converged with their meshes, and the perfect supercell's atoms moved little here. In the relaxation up to 11% of a cell's atoms on sites moved by over 0.6 Å, so the lattice has partly rebuilt itself, and the name says only how it began. A cell changed its shape by 6%, which a film's surroundings might not allow. A relaxation stopped early, with forces of up to 0.50 eV/Å and pressures of up to 0.1 GPa.", "r²SCAN": 150.0, "PBEsol": 142.0, "LDA": 141.0}, {"member": "ZrN (rock salt), with 5.8 for each 100 of all its sites, which is 12% of its N sites", "r²SCAN": 36.1, "PBEsol": 34.0, "LDA": 33.9}], "agreement": {"margin": 2.0, "all methods": {"on_each_member's_sign": {"agree": 7, "disagree": 0}, "on_each_pair's_order": {"agree": 20, "disagree": 0, "too_close_to_tell": 1}}, "PBEsol against r²SCAN": {"on_each_member's_sign": {"agree": 7, "disagree": 0}, "on_each_pair's_order": {"agree": 20, "disagree": 0, "too_close_to_tell": 1}, "mean_difference": -6.17, "mean_absolute_difference_as_percent_of_the_mean_size": 6.0, "mean_absolute_difference_in_changes_between_members_as_percent_of_their_mean_size": 9.0}, "LDA against r²SCAN": {"on_each_member's_sign": {"agree": 7, "disagree": 0}, "on_each_pair's_order": {"agree": 20, "disagree": 0, "too_close_to_tell": 1}, "mean_difference": -6.73, "mean_absolute_difference_as_percent_of_the_mean_size": 6.6, "mean_absolute_difference_in_changes_between_members_as_percent_of_their_mean_size": 9.7}}}]}